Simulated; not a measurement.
{"formula": "ZnSiP2", "space_group": "I-42d", "property": "lattice thermal conductivity", "of": {"temperature_K": 300}, "method": {"name": "the phonons' Boltzmann equation with three-phonon, four-phonon and isotope scattering, and wave-like tunnelling between branches, on forces from r²SCAN", "program": "The DFT code, phono3py 4.13 and FourPhonon 1.3, with our own scripts for the force constants", "known_error": "In our test of r²SCAN near 300 K on 44 crystals that are bonded in three dimensions, it lay typically 13% above single crystals' measured values and 50% above polycrystals', and one in ten was off by a factor of 2."}, "notes": ["The crystal is taken as perfectly ordered, and any mixing of its elements on one kind of site, as in a solid solution, would usually lower the conductivity, and greatly if their masses differ widely.", "The conductivity is a mean over directions, for the perfect lattice as it is at 0 K, whether or not that survives to this temperature.", "The force constants were fitted to the forces in 140 randomly displaced supercells, with Born charges found by perturbation theory with r²SCAN.", "The strongest bonds set the cubic forces' share, which says little of a loosely held atom.", "The carriers' medians are weighted by the heat that each mode carries, and that of the free path needn't be the product of the other two. These medians follow whichever modes still carry the heat, so more scattering can raise them.", "Branches are counted from the lowest at each wavevector.", "The phonons' mesh has 1,210 wavevectors, and a listed mode's share of the heat is that of all its equivalent wavevectors together. The modes nearest Γ also stand for the longer waves that the mesh misses, so their shares, and those of the lowest frequencies, depend on the mesh.", "Tunnelling between branches is in the conductivity, and is left out of the shares of the heat and of the medians. Tunnelling isn't calculated again for any figure in grains, with one isotope or without four-phonon scattering.", "The grains' walls are taken to scatter every phonon.", "Wavevectors q are in the reciprocal axes of the conventional cell.", "The remaining notes are on the crystal's structure and ground state.", "The gap in r²SCAN is typically 20 to 30% too narrow, by our tests."], "structure": {"cell": {"a": 5.377, "c": 10.466}, "sites": [["Zn", "4a", 0, 0, 0], ["Si", "4b", 0, 0, 0.5], ["P", "8d", 0.2668, 0.25, 0.125]], "relaxed_in": "r²SCAN", "starting_structure": "a calculated one from the Open Quantum Materials Database"}, "values": {"conductivity_W_per_m_K": 28, "conductivity_by_axis_W_per_m_K": {"a": 28, "b": 28, "c": 28}, "isotopically_pure_conductivity_W_per_m_K": 29, "conductivity_in_100_nm_grains_W_per_m_K": 7.3, "lattice_thermal_diffusivity_mm2_per_s": 15, "isochoric_heat_capacity_MJ_per_m3_K": 1.83, "heat_carriers": {"median_free_path_nm": 520, "median_speed_km_per_s": 3.6, "median_lifetime_ps": 120, "percent_of_heat_capacity_that_carries_half_the_heat": 0.32}, "frequency_below_which_heat_is_carried_cm-1": {"50%": 49, "90%": 107}, "percent_of_heat_by_frequency_cm-1": {"0 to 40": 42, "40 to 60": 26, "60 to 80": 14, "80 to 100": 8, "100 to 120": 2, "120 to 140": 2, "140 to 160": 0, "160 to 180": 1, "over 180": 5}, "percent_of_heat_by_branch": {"1": 38, "2": 29, "3": 23, "4": 1, "5": 2, "6": 1, "7 to 24": 6}, "modes_that_carry_the_most_heat": [{"branch": 3, "at": "q = (1/11, 0, 0)", "equivalent_wavevectors": 4, "frequency_cm-1": 37, "speed_km_per_s": 6.5, "lifetime_ps": 360, "percent_of_heat": 8.8}, {"branch": 1, "at": "q = (1/11, 0, 1/5)", "equivalent_wavevectors": 8, "frequency_cm-1": 28, "speed_km_per_s": 3.2, "lifetime_ps": 630, "percent_of_heat": 7.0}, {"branch": 3, "at": "q = (0, 0, 1/5)", "equivalent_wavevectors": 2, "frequency_cm-1": 41, "speed_km_per_s": 6.2, "lifetime_ps": 320, "percent_of_heat": 4.2}, {"branch": 2, "at": "q = (1/11, 0, 0)", "equivalent_wavevectors": 4, "frequency_cm-1": 27, "speed_km_per_s": 4.5, "lifetime_ps": 360, "percent_of_heat": 4.1}, {"branch": 1, "at": "q = (1/11, 1/11, 0)", "equivalent_wavevectors": 4, "frequency_cm-1": 28, "speed_km_per_s": 3.4, "lifetime_ps": 670, "percent_of_heat": 3.8}, {"branch": 3, "at": "q = (1/11, 0, 1/5)", "equivalent_wavevectors": 8, "frequency_cm-1": 60, "speed_km_per_s": 6.5, "lifetime_ps": 80, "percent_of_heat": 3.6}, {"branch": 2, "at": "q = (1/11, 1/11, 1/5)", "equivalent_wavevectors": 8, "frequency_cm-1": 38, "speed_km_per_s": 3.5, "lifetime_ps": 290, "percent_of_heat": 3.3}, {"branch": 1, "at": "q = (1/11, 0, 0)", "equivalent_wavevectors": 4, "frequency_cm-1": 25, "speed_km_per_s": 4.5, "lifetime_ps": 280, "percent_of_heat": 3.2}], "heat_capacity_weighted_anharmonic_linewidth_percent_of_frequency": 0.62, "cubic_forces_at_classical_thermal_displacements_percent_of_harmonic": 16, "four_phonon_percent_of_heat_carrying_phonons_scattering": 6, "tunnelling_percent_of_conductivity": 1}, "ground_state": {"method": "r²SCAN", "program": "dft", "energy_above_hull_meV_per_atom": 0, "magnetic_order": "none"}, "notes_on_the_results": {"notes": ["The conductivity would be 6% higher without four-phonon scattering, and unchanged in the relaxation-time approximation.", "Our own correction for the longest sound waves, which phono3py's mesh samples poorly, gives 19% of the conductivity.", "A separate calculation of its harmonic spectrum, by frozen waves, found no imaginary mode at its own wavevectors."]}, "run_times": {"this_property": ["Drawing of randomly displaced supercells: 1 s on 4 vCPUs (Intel Xeon).", "r²SCAN single point, 46 runs: from 6 s (24 atoms, 32 k-points) to 37 s (40 atoms, 12 k-points) on 16 vCPUs, summing to 10 min.", "r²SCAN single point, 98 runs: from 11 s (24 atoms, 18 k-points) to 60 s (40 atoms, 9 k-points) on 4 vCPUs, summing to 50 min.", "r²SCAN DFPT permittivity and Born charges with their ground state (8 atoms, 5×5×5 k-mesh, 6×6×6 k-mesh for the field's response in a reduced basis): 85 s on 16 vCPUs (Intel Xeon).", "phono3py and FourPhonon, phonon Boltzmann transport with three-phonon scattering and randomly sampled four-phonon processes, after a fit of force constants to given forces (8 atoms, 1,210 three-phonon q-points): 2.6 min on 16 vCPUs (Intel Xeon).", "Together these used 7.1 vCPU-hours."]}}